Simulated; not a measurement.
{"formula": "CaCO3", "space_group": "R-3c", "property": "relaxed structure and ground state", "method": {"name": "LDA", "program": "dft", "in_general": "The crystal is relaxed with density functional theory in a plane-wave PAW code, using LDA, the local density approximation, with spin. DFT starts from a learned potential's guess (PET-MAD or PET-OMat) where that lies near the starting structure, and from the starting structure too where the guess goes far. A few collinear magnetic orders are tried wherever a moment survives, and the relaxation keeps the starting symmetry unless such an order lowers it. All this is at 0 K, for perfectly ordered crystals, without zero-point energy, spin–orbit coupling, a Hubbard U or long-range dispersion forces.", "caveats": ["Its PAW files were made for PBE, and in tests two programs' LDA formation energies typically differed by 0.01 eV per atom, and by 0.02 in oxides."]}, "values": {"volume_Å3_per_atom": 11.6, "density_g_per_cm3": 2.86, "formation_energy_eV_per_atom": -2.576, "band_gap_eV": 5.01, "least_direct_gap_eV": 5.13, "magnetic_order": "none"}, "structure": {"cell": {"a": 4.947, "c": 16.427}, "sites": [["Ca", "6b", 0, 0, 0], ["C", "6a", 0, 0, 0.25], ["O", "18e", 0.259, 0, 0.25]], "relaxed_in": "LDA", "starting_structure": "a measured one from the Crystallography Open Database", "before_relaxation": {"space_group": "R-3c", "cell": {"a": 4.988, "c": 17.061}, "sites": [["Ca", "6b", 0, 0, 0], ["C", "6a", 0, 0, 0.25], ["O", "18e", 0.2567, 0, 0.25]]}}, "measured": ["Measured at 297 K: a = 4.988 Å and c = 17.061 Å (Markgraf and Reeder, American Mineralogist 70, 590, 1985; COD 9000965). The relaxed volume is 5.3% smaller. In the measured cell, the relaxed fractional coordinates put every atom within 0.02 Å of its measured place."], "notes_on_the_results": {"notes": ["Relaxed CaCO₃: space group R-3c, 10 atoms in the primitive cell, 11.60 Å³ per atom, 2.86 g/cm³", "Neighbours: Ca has 6 O at 2.31 Å [CaO₆ octahedron]. C has 3 O at 1.28 Å. O has 1 C at 1.28 Å and 2 Ca at 2.31 Å. The shortest Ca–Ca distance is 3.96 Å.", "Formation energy: −2.576 eV per atom, from fcc Ca (space group Fm-3m), graphite (space group P6_3/mmc) and O₂ molecules.", "Magnetism: no moments survive from a start with parallel spins.", "Band gap (LDA): 5.01 eV, indirect, from the zone-boundary point k = (0, 0.5, 1) to a point near k = (0, 0, 1.11). The least direct gap is 5.13 eV, at the zone-boundary point k = (0, 0.5, 1). Here k is in the reciprocal axes of the conventional cell."]}, "run_times": {"this_calculation": ["LDA single point, 2 runs (10 atoms): 4 s (108 k-points, spin-polarised) and 4 s (432 k-points) on 4 vCPUs (AMD EPYC).", "LDA relaxation (10 atoms, 108 k-points, 5 steps): 4 s on 4 vCPUs (AMD EPYC).", "LDA single point with band energies, 3 runs (10 atoms, 108 k-points): from 2 s (bands at 25 k-points) to 3 s (bands at 91 k-points) on 4 vCPUs (AMD EPYC), summing to 7 s.", "Together these used 76 vCPU-seconds."]}}